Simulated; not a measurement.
{"formula": "CaAg2GeSe4", "space_group": "Pmn2_1", "property": "electric field gradients and quadrupole couplings", "method": {"name": "r²SCAN+rVV10", "program": "dft", "known_error": "In our tests on 74 crystals, 83 quadrupole couplings of various elements lay typically 10% from the measured ones, and within 25% four times in five, though small ones can be far off."}, "notes": ["The gradients are for atoms at rest. Vzz is the tensor's principal value of largest size. A coupling is the size of eQVzz/h, for the isotope's tabulated quadrupole moment Q (Stone, IAEA, INDC(NDS)-0833, 2021). A site's number counts its element's sites in the structure's order.", "The remaining notes are on the crystal's structure and ground state.", "r²SCAN+rVV10 puts Cu's and Ag's filled d levels too high, so such a compound's gap is typically 0.6 to 1.1 eV too narrow, and can close."], "caution": "Some of these results are doubtful; see the notes after them.", "values": {"sites": {"Ag": {"Vzz_1e21_V_per_m2": -4.77, "asymmetry": 0.91}, "Ca": {"Vzz_1e21_V_per_m2": -2.09, "asymmetry": 0.74, "Vzz_axis": "along a", "isotope": "43Ca", "quadrupole_coupling_size_MHz": 2.06, "highest_NQR_line_MHz": 0.416}, "Ge": {"Vzz_1e21_V_per_m2": 1.42, "asymmetry": 0.86, "isotope": "73Ge", "quadrupole_coupling_size_MHz": 6.72, "highest_NQR_line_MHz": 1.05}, "Se1": {"Vzz_1e21_V_per_m2": 27.2, "asymmetry": 0.21}, "Se2": {"Vzz_1e21_V_per_m2": 30.7, "asymmetry": 0.48}, "Se3": {"Vzz_1e21_V_per_m2": 30.8, "asymmetry": 0.48}}}, "structure": {"cell": {"a": 8.954, "b": 7.147, "c": 6.725}, "sites": [["Ag", "4b", 0.2394, 0.2105, 0], ["Ca", "2a", 0, 0.3252, 0.442], ["Ge", "2a", 0, 0.6926, 0.988], ["Se", "2a", 0, 0.3779, 0.8753], ["Se", "2a", 0, 0.7106, 0.3391], ["Se", "4b", 0.215, 0.8502, 0.8775]], "relaxed_in": "r²SCAN+rVV10", "starting_structure": "a calculated one from the Alexandria database"}, "ground_state": {"method": "r²SCAN+rVV10", "program": "dft", "energy_above_hull_meV_per_atom": 79, "magnetic_order": "none"}, "notes_on_the_results": {"notes": ["Where the asymmetry is near 1, Vzz's sign and axis say little."]}, "run_times": {"this_property": ["r²SCAN+rVV10 single point with electric field gradients (16 atoms, 96 k-points): 15 s on 16 vCPUs (AMD EPYC)."]}}